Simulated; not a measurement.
{"formula": "CuO", "space_group": "P4_2/mmc", "property": "the optical frequencies, with the atoms that move in each", "method": {"name": "lattice dynamics at Γ, starting from the crystal as relaxed in r²SCAN+rVV10", "program": "our DFT code", "run_in": "r²SCAN+rVV10", "as_run": ["Our DFT code calculated the vibrations at Γ from displacements in r²SCAN+rVV10, for the relaxed crystal, in its magnetic order and averaged over that order's domains."], "in_general": "The harmonic frequencies at the zone centre of the primitive cell are calculated in the ground state's own method and magnetic order, for a metal or an insulator. They leave out the longitudinal shift, anharmonicity and the rest of the zone, so they can't show that a crystal is stable. Against 15 or more crystals' measurements, r²SCAN's and HSE06's highest frequency was typically 2 or 3% off, more if soft. Our DFT code gives the force constants, or VASP the forces on displaced atoms, from which our own scripts take them. The scripts impose the crystal's symmetry and the acoustic sum rule, and find the modes."}, "notes": ["Our DFT code calculated the vibrations at Γ from displacements in r²SCAN+rVV10, for the relaxed crystal, in its magnetic order and averaged over that order's domains."], "structure": {"cell": {"a": 2.88, "c": 5.137}, "sites": [["Cu", "2c", 0, 0.5, 0], ["O", "2e", 0, 0, 0.25]], "relaxed_in": "r²SCAN+rVV10", "starting_structure": "a measured one from the Crystallography Open Database"}, "values": {"lowest_optical_vibration_at_Γ_in_cm⁻¹": 176, "highest_vibration_at_Γ_without_the_longitudinal_shift_in_cm⁻¹": 622}, "notes_on_the_results": {"notes": ["Optical vibrations at Γ in cm⁻¹, each with the element that has the largest share of its kinetic energy: 176 (×2, 95% Cu), 319 (100% Cu), 324 (×2, 100% O), 510 (×2, 75% O), 543 (80% O), 622 (100% O). In a polar crystal these are the transverse frequencies.", "Each element's frequency in cm⁻¹, if one of its atoms moved in every primitive cell, all in step, with the other atoms held, as a root mean square over sites and directions: Cu 242 and O 452. That leaves out the forces between an atom and its own copies, the nearest 2.9 Å away, so an atom that moved alone could be far faster. The root mean square of all the frequencies at Γ, with the three acoustic ones as zero, is 362 cm⁻¹."]}, "run_times": {"this_calculation": ["Our DFT code, r²SCAN+rVV10 finite-difference Γ-point phonons with their ground state (8 atoms, 243 k-points, spin-polarised): 18 min on 16 vCPUs (AMD EPYC)."]}}